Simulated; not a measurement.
{"formula": "Se2S", "space_group": "P1", "property": "relaxed structure and formation energy", "method": {"name": "r²SCAN+rVV10", "program": "dft", "known_error": "On crystals of molecules or chains in our tests, it missed measured formation enthalpies by 0.07 eV per atom and volumes by 3% on average. Its competing phases and elements may have used one too. Put on one zero, their energies agreed within 0.13 meV per atom in nine of ten, but about one magnetic run in fifty ended in another state."}, "notes": ["The hull is built from a list of measured and predicted phases of these elements, in the same method. Most of those were relaxed by a learned potential and then loosely by DFT, which in a few left the potential's cell as it was.", "A label such as Se1 counts that element's sites, in the structure's order.", "The formation energy is relative to trigonal Se and orthorhombic S₈.", "The gap in r²SCAN+rVV10 is typically 20 to 30% too narrow, by our tests."], "caution": "Some of these results are doubtful; see the notes after them.", "structure": {"cell": {"a": 4.681, "b": 4.646, "c": 8.367, "alpha": 86.82, "beta": 70.66, "gamma": 85.27}, "sites": [["Se", "1a", 0, 0, 0], ["Se", "1a", -0.0009, 0.3594, 0.3966], ["Se", "1a", 0.3167, 1.0237, 0.4926], ["Se", "1a", 0.7984, 0.6817, 0.8636], ["S", "1a", 0.6353, 0.3498, 0.0663], ["S", "1a", 0.5599, 0.3081, 0.5997]], "relaxed_in": "r²SCAN+rVV10", "before_relaxation": {"source": "a calculated one from the Alexandria database", "space_group": "P1", "cell": {"a": 4.777, "b": 4.777, "c": 9.445, "alpha": 84.08, "beta": 75.77, "gamma": 89.66}, "sites": [["Se", "1a", 0, 0, 0], ["Se", "1a", 0.0795, 0.2497, 0.4233], ["Se", "1a", 0.3864, 0.9263, 0.5152], ["Se", "1a", 0.7427, 0.6714, 0.9049], ["S", "1a", 0.6683, 0.3132, 0.0821], ["S", "1a", 0.6707, 0.2004, 0.6003]]}}, "values": {"formation_energy_eV_per_atom": 0.056, "energy_above_hull_meV_per_atom": 56, "cohesive_energy_eV_per_atom": 2.77, "band_gap_eV": 1.72, "gap_is_direct": false, "least_direct_gap_eV": 1.82, "density_g_per_cm3": 3.69, "volume_Å3_per_atom": 28.51, "magnetic_order": "none", "dimensions_of_bonding": 1, "is_polar": true, "nearest_neighbours_Å": {"Se–S": 2.21}, "neighbours": {"Se1": "1 S at 2.21 Å and 1 Se at 2.35 Å (S–Se–Se 101°)", "Se2": "1 S at 2.21 Å and 1 Se at 2.36 Å (S–Se–Se 101°)", "Se3": "1 S at 2.21 Å and 1 Se at 2.36 Å (S–Se–Se 102°)", "Se4": "1 S at 2.21 Å and 1 Se at 2.35 Å (S–Se–Se 101°)", "S1": "2 Se at 2.21 Å (104° apart)", "S2": "2 Se at 2.21 Å (105° apart)"}, "lowest_mixture_of_other_formulas": [{"formula": "Se", "share_of_atoms": 0.667}, {"formula": "S", "share_of_atoms": 0.333}], "energy_above_that_mixture_meV_per_atom": 56}, "notes_on_the_results": {"notes": ["DFT reaches this structure both by itself and after a learned potential has taken the relaxation's first steps. No distortion of lower symmetry was looked for, except any that an order of spins or orbitals brings, so the crystal may be unstable against one.", "The crystal's relaxation moved far from the starting structure.", "The strongest bonds, judged by their lengths, form chains, and the shortest contact between those is Se–S at 3.32 Å.", "Another structure of this formula, one built by analogy with a form of TeSe₂, in space group C2, lies 20 meV per atom below the crystal. That structure has a formation energy of 0.036 eV per atom and 26.0 Å³ per atom, and is listed with 3 atoms in its primitive cell. On its own mesh of k-points, that structure's gap is 1.4 eV in r²SCAN+rVV10.", "No moments survive from a start with parallel spins.", "The band gap is indirect, from a point near k = (−0.43, 0.46, 0.18) to the zone-boundary point k = (0.5, 0, 0). The least direct gap lies at a point near k = (0.41, 0.52, 0.65). Here k is in the reciprocal axes of the conventional cell."]}, "run_times": {"relaxation_and_ground_state": ["The learned potential PET-MAD, first guess at the structure, which DFT may not use (6 atoms): 20 s on 4 vCPUs (AMD EPYC).", "r²SCAN+rVV10 single point, 2 runs (6 atoms, 50 k-points, spin-polarised): 16 to 18 s each on 4 vCPUs (AMD EPYC).", "r²SCAN+rVV10 relaxation, 3 runs (6 atoms): from 11 s (60 k-points, 5 steps) to 29 s (224 k-points, 6 steps) on 16 vCPUs (AMD EPYC), summing to 55 s.", "r²SCAN+rVV10 relaxation, 2 runs (6 atoms): 16 s (48 k-points, 6 steps) and 21 s (32 k-points, 11 steps) on 4 vCPUs (AMD EPYC).", "r²SCAN+rVV10 single point with band energies (6 atoms, 60 k-points, bands at 213 k-points): 11 s on 16 vCPUs (AMD EPYC).", "r²SCAN+rVV10 single point with band energies, 3 runs (6 atoms, 60 k-points): from 14 s (bands at 30 k-points) to 27 s (bands at 74 k-points) on 4 vCPUs (AMD EPYC), summing to 55 s.", "Together these used 27 vCPU-minutes."]}}